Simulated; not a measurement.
{"formula": "Rb3TiSe3", "space_group": "C2/m", "property": "magnetic ground state among collinear orders", "method": {"name": "r²SCAN+rVV10", "program": "dft", "known_error": "On insulators without a U in our tests, it told rightly whether a magnet has a net moment or is an antiferromagnet in 124 of 135, missed measured ordered moments by 0.4 μB on average, and gave an order to 9 of 22 that really have none. Its competing phases and elements may have used any of our builds. Put on one zero, their energies agreed within 0.13 meV per atom in nine of ten, but about one magnetic run in fifty ended in another state."}, "notes": ["The moments are spins alone, and a site's is that within a sphere whose radius is about 0.4 of its atom's shortest bond."], "caution": "Some of these results are doubtful; see the notes after them.", "values": {"magnetic_order": "antiferromagnetic", "kind_of_order_is_decided_in_this_method": false, "net_moment_μB_per_formula_unit": 0.0, "site_moments_μB": {"Ti": [0.16, -0.16]}, "list_of_orders": [{"order": "no moments", "energy_meV_per_magnetic_atom": 0}, {"order": "spins opposed in none of the Ti–Ti pairs at 2.95 Å, all at 7.24 Å, none at 7.32 Å and all at 7.46 Å (0.8 μB on Ti)", "energy_meV_per_magnetic_atom": 119}, {"order": "spins opposed in none of the Ti–Ti pairs at 2.95 Å, none at 7.24 Å, all at 7.32 Å and half at 7.46 Å (0.8 μB on Ti)", "energy_meV_per_magnetic_atom": 119}, {"order": "spins opposed in none of the Ti–Ti pairs at 2.95 Å, all at 7.24 Å, none at 7.32 Å and none at 7.46 Å (0.8 μB on Ti)", "energy_meV_per_magnetic_atom": 119}]}, "structure": {"cell": {"a": 8.865, "b": 13.294, "c": 8.458, "beta": 106.01}, "sites": [["Rb", "4g", 0, 0.169, 0], ["Rb", "4h", 0, 0.2854, 0.5], ["Rb", "4i", 0.3894, 0, 0.1323], ["Ti", "4i", 0.1437, 0, 0.6387], ["Se", "4i", 0.1305, 0, 0.3423], ["Se", "8j", 0.221, 0.3518, 0.2244]], "relaxed_in": "r²SCAN+rVV10", "starting_structure": "a calculated one from the Alexandria database"}, "ground_state": {"method": "r²SCAN+rVV10", "program": "dft", "energy_above_hull_meV_per_atom": 9}, "notes_on_the_results": {"notes": ["By their coarse meshes of k-points, the list's energies can be several meV off.", "The magnetic order is undecided, since the lowest states are too close to rank with confidence. The values are for one of them. Spins are opposed in all of the Ti–Ti pairs at 2.95 Å. The spins form alternating (001) layers, 2.3 to 5.9 Å apart.", "This is the lowest state found from 12 collinear starts. The list's distances and energies, per Ti, are from rougher runs with fewer k-points, on the structure relaxed from parallel spins. The order that ends lowest has all at 2.95 Å, all at 7.24 Å, all at 7.32 Å and all at 7.46 Å opposed. With the full k-points, and relaxed only where that promised a gain, this state lies 0.3 meV per Ti below the state without moments. Relaxing this order promised next to no gain, so its structure is the one to which the parallel start relaxed. The list leaves out further states, from +120 up.", "Where a spin is spread over several atoms, as here, the gap in r²SCAN+rVV10 was typically about half of HSE06's in our tests."]}}